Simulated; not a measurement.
{"formula": "PbBi2S4", "space_group": "Pnma", "property": "a first look at the mean thermal expansion and, from orthorhombic up, each axis's", "method": {"name": "quasi-harmonic phonons in a learned potential, starting from the crystal as relaxed in r²SCAN+rVV10", "program": "the learned potential PET-OMAD", "settings": {"potential": "PET-OMAD"}, "run_in": "PET-OMAD", "by_quantity": ["bulk modulus: PET-OMAD, Reuss's bound at 300 K, on a structure that the potential relaxed and DFT didn't", "Grüneisen parameter: PET-OMAD, quasi-harmonic to first order, on a structure that the potential relaxed and DFT didn't, at 300 K", "heat capacity: PET-OMAD, quasi-harmonic to first order, at constant pressure, on a structure that the potential relaxed and DFT didn't, at 300 K", "linear thermal expansion: PET-OMAD, quasi-harmonic to first order, on a structure that the potential relaxed and DFT didn't, at 300 K; a mean over directions"], "in_general": "The potential, not DFT, relaxes the crystal, whose phonons are calculated with it pulled and pushed. Grüneisen's relation gives the expansion, at the volume of 0 K. A potential's phonons can change erratically with strain. Which axis expands most is often wrong. The potential gives the forces and stresses. Our own scripts relax the crystal and take its compliance and force constants by finite differences, phonopy interpolates those, and the scripts sum over the modes.", "caveats": ["In our test PET-OMAD ranked the axes rightly for only 11 of 22 crystals. It leaves out electrons, spins, defects, melting and other changes of phase, and any anharmonicity beyond the modes' shift with strain.", "This first-order formula was chosen here over the full quasi-harmonic one because it matched measured expansions better, and this crystal may have been among those compared."]}, "caution": "Some of these results are doubtful; see the notes after them.", "values": {"mean_linear_thermal_expansion_at_300_K_by_a_learned_potential_in_10⁻⁶/K": 23.1, "mean_linear_thermal_expansion_from_300_to_1000_K_by_a_learned_potential_in_10⁻⁶/K": null, "mean_Grüneisen_parameter_at_300_K_by_a_learned_potential": 2.23, "thermal_pressure_coefficient_at_300_K_by_a_learned_potential_in_MPa/K": 3.61, "Reuss_bulk_modulus_at_300_K_by_a_learned_potential_in_GPa": "51.5 (and 52.0 at 0 K without vibrations)", "heat_capacity_at_constant_pressure_at_300_K_by_a_learned_potential_in_J/(K·mol_of_atoms)": 25.0, "thermal_expansion_along_a_at_300_K_by_a_learned_potential_in_10⁻⁶/K": 22.1, "thermal_expansion_along_b_at_300_K_by_a_learned_potential_in_10⁻⁶/K": 23.5, "thermal_expansion_along_c_at_300_K_by_a_learned_potential_in_10⁻⁶/K": 23.8}, "structure": {"cell": {"a": 11.846, "b": 4.062, "c": 14.552}, "sites": [["Pb", "4c", 0.2426, 0.25, 0.1532], ["Bi", "4c", 0.0699, 0.25, 0.8924], ["Bi", "4c", 0.0943, 0.25, 0.3978], ["S", "4c", 0.0146, 0.25, 0.2139], ["S", "4c", 0.0587, 0.25, 0.5904], ["S", "4c", 0.2653, 0.25, 0.8006], ["S", "4c", 0.3433, 0.25, 0.5148]], "relaxed_in": "r²SCAN+rVV10", "starting_structure": "a measured one from the Crystallography Open Database"}, "notes_on_the_results": {"notes": ["Thermal expansion, quasi-harmonic to first order, in the learned potential PET-OMAD, which learned PBEsol. The potential itself relaxed the crystal, to 24.35 Å³ per atom, and every value here is for that structure, which DFT didn't relax. The phonons are on a dense mesh, with the crystal pulled and pushed a little. The axes are those of its cell in Pnma, with a = 11.63, b = 4.06 and c = 14.43 Å. The values along them are very unsure: the length of our pulls alone can part two equivalent directions by 10 × 10⁻⁶/K, as it did when hcp Zr was treated as orthorhombic. In our test PET-OMAD ranked the axes rightly for only 11 of 22 crystals. It leaves out electrons, spins, defects, melting and other changes of phase, and any anharmonicity beyond the modes' shift with strain.", "At 300 K the mean linear coefficient is 23.1 × 10⁻⁶/K: 22.1 along a, 23.5 along b and 23.8 along c. The mean coefficient is 19.0 at 100 K, 22.3 at 200 K, 23.4 at 400 K, 23.6 at 500 K and 23.7 at 700 K. By 1000 K its length along an axis has changed by over 1.7%, beyond which this first-order theory isn't trusted. At face value, and if the crystal stays solid, it gives an average of 23.6 from 300 to 1000 K, which isn't counted as a result. The modes and the stiffness are kept as at 0 K, so a real crystal's coefficient usually rises further when hot.", "At 300 K the coefficient is the mean Grüneisen parameter, 2.23, times the heat capacity, 1.62 J/(K cm³), over three times the bulk modulus, 52.0 GPa by Reuss's bound, all at the volume that zero-point motion gives at 0 K. The first two multiply to the thermal pressure coefficient, by which the pressure rises at fixed volume: 3.61 MPa/K.", "The lowest third of the modes, at 49 cm⁻¹ on average and with 57% of their kinetic energy on Bi, have a Grüneisen parameter of 3.24, and add 11.7 × 10⁻⁶/K to the mean coefficient. For the middle third (132 cm⁻¹ on average, 70% on S, which may mix unlike modes) those are 2.02 and 7.1, and for the highest (221 cm⁻¹, 96% on S) 1.34 and 4.4.", "If the cell were held, the thermal pressure would grow by 3.17 along a, 4.00 along b and 4.04 along c, in MPa/K. The compliances that turn that into strain, at the volume of 0 K, are S₁₁ = 18.5, S₂₂ = 17.2, S₃₃ = 16.0, S₁₂ = −5.26, S₁₃ = −3.85 and S₂₃ = −7.16 per TPa.", "Zero-point motion changes the static crystal's volume by +0.55%, and warming to 300 K by a further +1.68%. That takes the bulk modulus from the static crystal's 52.0 GPa to 51.5. The heat capacity at 300 K is 23.9 J/(K·mol of atoms) at constant volume, and 25.0 at constant pressure."], "on_the_method": {"caveats": ["The phonons are on a dense mesh, with the crystal pulled and pushed a little. The axes are those of its cell in Pnma, with a = 11.63, b = 4.06 and c = 14.43 Å. The values along them are very unsure: the length of our pulls alone can part two equivalent directions by 10 × 10⁻⁶/K, as it did when hcp Zr was treated as orthorhombic."]}}, "run_times": {"this_calculation": ["The learned potential PET-OMAD, relaxation (28 atoms): 13 s on 4 vCPUs (Intel Xeon).", "The learned potential PET-OMAD, relaxation, and quasi-harmonic phonons in supercells (28-atom unit cell): 5.9 min on 4 vCPUs (Intel Xeon).", "Together these used 25 vCPU-minutes."]}}